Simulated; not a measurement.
{"formula": "BN", "crystal": "cubic BN", "space_group": "F-43m", "property": "how much a point defect lowers the lattice thermal conductivity", "of": {"defect": "C on B's site", "site": "4a (0, 0, 0)", "charge": 0, "unpaired_electrons": 1, "guest's_distance_from_that_site_in_r²SCAN_Å": 0.31, "masses_amu": {"C": 12.0, "B": 10.8}, "1e20_per_cm3_as_percent_of_the_atoms": 0.059}, "series": ["Defects on B's site in cubic BN, at a charge of 0, as scatterers of heat", "C on B's site in cubic BN, at each charge, as a scatterer of heat", "C on B's site in different crystals, at a charge of 0, as a scatterer of heat"], "method": {"programs": "VASP 6.6.1 for the forces, phono3py 4.13 for three-phonon scattering and the Boltzmann equation, FourPhonon 1.3 for four-phonon scattering, and our own scripts for the sum over the three lowest branches, isotope scattering (by Tamura's formula), relaxations, force constants and T-matrix", "steps": ["The defect's spin and starting structure were taken from a separate search of ours in VASP, among several structures. By that search's energies in r²SCAN, set against HSE06's band edges, this is its stable charge for Fermi levels from 5.22 to 5.26 eV above the valence-band top, in a gap of 5.79 eV.", "It was relaxed in r²SCAN in supercells of 64 and 216 sites, and from r²SCAN's structure in HSE06 and in PBEsol in 64, each at that method's own lattice constants, with its spin held. Since one k-point can distort a defect in the small supercell, r²SCAN relaxed it there with 4 symmetric ones, and the force that one alone then leaves was taken out of the other two methods' relaxations. Its distances and stretching constants are given for the large supercell in r²SCAN, and for the small one in the other two. ", "In each of those, force constants were calculated for the guest and its first neighbours, and for any far-moved or spin-bearing atoms and their neighbours, by moves of ±0.02 Å, with symmetry used for equivalent atoms. In r²SCAN's small supercell that was done for the nearest 17 atoms, out to about the second neighbours, and every method takes the outer ones' part from there. HSE06 and PBEsol take the change from the small supercell to the large one from r²SCAN. Further out, to about 7 Å, the change in the force constants comes from the defect's strain and the pure crystal's third-order constants.", "Each phonon's rate of scattering is the T-matrix's, which holds to all orders for one defect in an endless crystal (after Mingo and others, 2010). It's averaged over the defect's orientations, multiplied by the concentration, and added to the phonon's other rates. A rate that is given for a frequency is a weighted mean over the phonons within about 12% of it, each scaled to it as the fourth power (or within about 20% and as the square, for the pure crystal's). So near a sharp resonance it can be far from the rate at that very frequency. Mass and bonds interfere, so their separate parts don't add up to the whole. A resonance here is a frequency at which one scattering channel's phase shift rises through an odd multiple of π/2, where that channel scatters as strongly as it can. It may be sharp or very broad, and is counted only if the shift goes on by at least 0.1π before it falls back. The shifts are found with the crystal's spectrum smoothed over about 0.2% of its highest frequency, so a resonance that needs a sharper feature of that spectrum, such as a flat band's edge, isn't counted. In 200 tests on coarser grids of frequencies and wavevectors, 96% gave the same result within 3%. In the others the lowest resonance moved by up to 60%, or was found on only one grid.", "The pure crystal was relaxed in each method, at 0 K and with no thermal expansion. HSE06's was relaxed in r²SCAN with the hybrid's change in the forces and stress added, as found in a supercell of 64 atoms.", "Its harmonic force constants come from moving each atom by ±0.02 Å, in r²SCAN in a supercell of 216 atoms. HSE06's and PBEsol's are those, plus the method's own difference from r²SCAN in 64 atoms. Each supercell has one k-point, away from Γ, and a cutoff of 420 eV. The dipoles' long-range part has VASP's Born charges in PBEsol, and the electronic permittivity in r²SCAN from our DFT code. It's multiplied by 0.97 in HSE06 and 0.83 in PBEsol, as fitted to their distant force constants.", "Its third- and fourth-order constants were fitted to the forces in small, randomly shaken supercells, in r²SCAN and in PBEsol. HSE06 has no fit of its own. It takes r²SCAN's, with the third order multiplied by 1.06, the ratio of the two methods' cubic forces in one shaken supercell.", "The conductivity is the lattice's alone, with three-phonon, four-phonon and natural isotope scattering, and is a mean over directions unless one is named. Relaxation times were summed over a mesh of 29,791 wavevectors, except in the three lowest branches, which our own script summed over 6,000 distinct ones that crowd towards Γ. There the three- and four-phonon rates are interpolated, with the three-phonon ones near Γ calculated on meshes two and four times as fine. For longer waves than were calculated, both are taken to fall as the square of the frequency. What the full solution of the Boltzmann equation adds to the relaxation times' result was taken from a mesh of 9,261 wavevectors, and the tunnelling between branches was added."], "known_error": "This method missed our pass mark against measurements at 300 K. For 11 impurities that give few free carriers, r²SCAN's added thermal resistivity is typically off by a factor of 1.6, either way, where the mark was 1.5. The worst three are off by 2.5 to 3, and the conductivity itself typically by 22%. Of 21 pairs of their samples that differ clearly, 15 are in the right order. A twelfth impurity gave no result. The change in the force constants is cut off beyond the nearest atoms, in every method alike. Against r²SCAN's own forces for a frozen sound wave, on ten dopants, that put the bonds' part of the scattering off by about 10% in the middle of the acoustic band, and by a typical factor of 1.5 (2.7 at worst) at the lowest frequencies tested, either way. Against published calculations of 12 defects, r²SCAN's added resistivity is within 40% for nine. For three shallow dopants it's about two to four times smaller than theirs, which we haven't explained."}, "results": {"r²SCAN": {"mean_conductivity_at_300_K_W_per_m_K": {"pure": 788, "1e17 per cm³": 788, "1e18 per cm³": 784, "1e19 per cm³": 747, "1e20 per cm³": 552, "1e21 per cm³": 262}, "defects_per_cm3_that_lower_it_by": {"a tenth": 2.1e+19, "half": 3.2e+20}, "with_1e20_defects_per_cm3": {"fall_at_300_K_percent": 30, "added_thermal_resistivity_at_300_K_m_K_per_kW": 0.54, "conductivity_at_300_K_with_part_of_the_scattering_W_per_m_K": {"the change of mass alone": 785, "the change of the bonds alone": 563}, "other_conductivities_W_per_m_K": {"at 200 K": {"pure": 1530, "with_defects": 1080}, "at 400 K": {"pure": 588, "with_defects": 423}, "at 600 K": {"pure": 414, "with_defects": 318}, "with boundaries that limit free paths to 20 nm, at 300 K": {"pure": 67.5, "with_defects": 61.0}, "with boundaries that limit free paths to 100 nm, at 300 K": {"pure": 216, "with_defects": 169}, "with boundaries that limit free paths to 1000 nm, at 300 K": {"pure": 535, "with_defects": 365}}, "below_which_half_of_the_heat_is_carried_by_relaxation_times_at_300_K": {"frequency_THz": {"pure": 11}, "free_path_nm": {"pure": 270}}, "mean_scattering_rates_of_phonons_at_300_K_per_ns": {"3 THz": {"by_the_defects": 0.04, "by_their_mass_alone": 0.00021, "by_their_bonds_alone": 0.04, "in_the_pure_crystal": 5.4}, "4 THz": {"by_the_defects": 0.13, "by_their_mass_alone": 0.00067, "by_their_bonds_alone": 0.13, "in_the_pure_crystal": 9.0}, "6 THz": {"by_the_defects": 0.76, "by_their_mass_alone": 0.0036, "by_their_bonds_alone": 0.75, "in_the_pure_crystal": 19}, "8 THz": {"by_the_defects": 3.0, "by_their_mass_alone": 0.013, "by_their_bonds_alone": 2.9, "in_the_pure_crystal": 27}, "12 THz": {"by_the_defects": 29, "by_their_mass_alone": 0.09, "by_their_bonds_alone": 26, "in_the_pure_crystal": 39}, "16 THz": {"by_the_defects": 67, "by_their_mass_alone": 0.48, "by_their_bonds_alone": 63, "in_the_pure_crystal": 69}}}, "lowest_resonance": {"frequency_THz": 24}, "the_guest's_neighbours": [{"to": "3 N", "distance_Å": 1.46, "stretching_constant_eV_per_Å2": 16.7}, {"to": "1 N", "distance_Å": 2.05, "stretching_constant_eV_per_Å2": 6.1}], "B's_neighbours_in_the_pure_crystal": [{"to": "4 N", "distance_Å": 1.56, "stretching_constant_eV_per_Å2": 9.3}], "principal_stiffnesses_against_moving_that_atom_alone_eV_per_Å2": {"C": [19.5, 44.2, 44.2], "B in the pure crystal": [33.1, 33.1, 33.1]}}, "HSE06": {"mean_conductivity_at_300_K_W_per_m_K": {"pure": 879, "1e17 per cm³": 878, "1e18 per cm³": 874, "1e19 per cm³": 832, "1e20 per cm³": 614, "1e21 per cm³": 290}, "defects_per_cm3_that_lower_it_by": {"a tenth": 2.1e+19, "half": 3.1e+20}, "with_1e20_defects_per_cm3": {"fall_at_300_K_percent": 30, "added_thermal_resistivity_at_300_K_m_K_per_kW": 0.49, "conductivity_at_300_K_with_part_of_the_scattering_W_per_m_K": {"the change of mass alone": 875, "the change of the bonds alone": 625}, "other_conductivities_W_per_m_K": {"at 200 K": {"pure": 1720, "with_defects": 1200}, "at 400 K": {"pure": 651, "with_defects": 467}, "at 600 K": {"pure": 460, "with_defects": 352}, "with boundaries that limit free paths to 20 nm, at 300 K": {"pure": 69.4, "with_defects": 62.9}, "with boundaries that limit free paths to 100 nm, at 300 K": {"pure": 226, "with_defects": 176}, "with boundaries that limit free paths to 1000 nm, at 300 K": {"pure": 579, "with_defects": 393}}, "below_which_half_of_the_heat_is_carried_by_relaxation_times_at_300_K": {"frequency_THz": {"pure": 11}, "free_path_nm": {"pure": 310}}, "mean_scattering_rates_of_phonons_at_300_K_per_ns": {"3 THz": {"by_the_defects": 0.038, "by_their_mass_alone": 0.0002, "by_their_bonds_alone": 0.038, "in_the_pure_crystal": 4.7}, "4 THz": {"by_the_defects": 0.13, "by_their_mass_alone": 0.00064, "by_their_bonds_alone": 0.13, "in_the_pure_crystal": 8.4}, "6 THz": {"by_the_defects": 0.73, "by_their_mass_alone": 0.0035, "by_their_bonds_alone": 0.71, "in_the_pure_crystal": 16}, "8 THz": {"by_the_defects": 2.8, "by_their_mass_alone": 0.012, "by_their_bonds_alone": 2.7, "in_the_pure_crystal": 23}, "12 THz": {"by_the_defects": 27, "by_their_mass_alone": 0.085, "by_their_bonds_alone": 25, "in_the_pure_crystal": 35}, "16 THz": {"by_the_defects": 67, "by_their_mass_alone": 0.45, "by_their_bonds_alone": 63, "in_the_pure_crystal": 65}}}, "lowest_resonance": {"frequency_THz": 24}, "the_guest's_neighbours": [{"to": "3 N", "distance_Å": 1.45, "stretching_constant_eV_per_Å2": 18.9}, {"to": "1 N", "distance_Å": 2.03, "stretching_constant_eV_per_Å2": 6.2}], "B's_neighbours_in_the_pure_crystal": [{"to": "4 N", "distance_Å": 1.56, "stretching_constant_eV_per_Å2": 10.5}], "principal_stiffnesses_against_moving_that_atom_alone_eV_per_Å2": {"C": [20.1, 47.7, 47.7], "B in the pure crystal": [34.8, 34.8, 34.8]}}, "PBEsol": {"mean_conductivity_at_300_K_W_per_m_K": {"pure": 844, "1e17 per cm³": 843, "1e18 per cm³": 840, "1e19 per cm³": 804, "1e20 per cm³": 600, "1e21 per cm³": 283}, "defects_per_cm3_that_lower_it_by": {"a tenth": 2.3e+19, "half": 3.3e+20}, "with_1e20_defects_per_cm3": {"fall_at_300_K_percent": 29, "added_thermal_resistivity_at_300_K_m_K_per_kW": 0.48, "conductivity_at_300_K_with_part_of_the_scattering_W_per_m_K": {"the change of mass alone": 841, "the change of the bonds alone": 610}, "other_conductivities_W_per_m_K": {"at 200 K": {"pure": 1640, "with_defects": 1160}, "at 400 K": {"pure": 626, "with_defects": 458}, "at 600 K": {"pure": 436, "with_defects": 341}, "with boundaries that limit free paths to 20 nm, at 300 K": {"pure": 69.5, "with_defects": 63.3}, "with boundaries that limit free paths to 100 nm, at 300 K": {"pure": 225, "with_defects": 178}, "with boundaries that limit free paths to 1000 nm, at 300 K": {"pure": 566, "with_defects": 392}}, "below_which_half_of_the_heat_is_carried_by_relaxation_times_at_300_K": {"frequency_THz": {"pure": 11}, "free_path_nm": {"pure": 290}}, "mean_scattering_rates_of_phonons_at_300_K_per_ns": {"3 THz": {"by_the_defects": 0.04, "by_their_mass_alone": 0.00022, "by_their_bonds_alone": 0.04, "in_the_pure_crystal": 5.2}, "4 THz": {"by_the_defects": 0.13, "by_their_mass_alone": 0.0007, "by_their_bonds_alone": 0.13, "in_the_pure_crystal": 9.2}, "6 THz": {"by_the_defects": 0.76, "by_their_mass_alone": 0.0038, "by_their_bonds_alone": 0.74, "in_the_pure_crystal": 17}, "8 THz": {"by_the_defects": 2.9, "by_their_mass_alone": 0.014, "by_their_bonds_alone": 2.8, "in_the_pure_crystal": 23}, "12 THz": {"by_the_defects": 27, "by_their_mass_alone": 0.098, "by_their_bonds_alone": 25, "in_the_pure_crystal": 37}, "16 THz": {"by_the_defects": 57, "by_their_mass_alone": 0.48, "by_their_bonds_alone": 53, "in_the_pure_crystal": 69}}}, "lowest_resonance": {"frequency_THz": 22}, "the_guest's_neighbours": [{"to": "3 N", "distance_Å": 1.46, "stretching_constant_eV_per_Å2": 17.1}, {"to": "1 N", "distance_Å": 2.01, "stretching_constant_eV_per_Å2": 4.1}], "B's_neighbours_in_the_pure_crystal": [{"to": "4 N", "distance_Å": 1.56, "stretching_constant_eV_per_Å2": 10.0}], "principal_stiffnesses_against_moving_that_atom_alone_eV_per_Å2": {"C": [19.7, 44.1, 44.1], "B in the pure crystal": [33.0, 33.0, 33.0]}}}, "agreement": "At 300 K, 1e20 of these defects per cm³ lower the mean conductivity by 30% in r²SCAN, 30% in HSE06 and 29% in PBEsol. So the methods agree closely on the added resistivity, whose largest value is 1.13 times the smallest. Beside that of the B that it replaces, the guest's mean stiffness is 9% higher in r²SCAN, 10% higher in HSE06 and 9% higher in PBEsol. In every method the change of the bonds alone scatters more than that of mass. The lowest resonance is at 24 THz in r²SCAN, 24 THz in HSE06 and 22 THz in PBEsol.", "structure": {"host": {"cell_in_Å": {"r²SCAN": {"a": 3.613}, "HSE06": {"a": 3.597}, "PBEsol": {"a": 3.607}}, "sites_in_r²SCAN": [["B", "4a", 0.0, 0.0, 0.0], ["N", "4c", 0.25, 0.25, 0.25]], "starting_structure": "a measured one from the Crystallography Open Database"}, "the_guest's_place_in_r²SCAN_as_fractions_of_the_cell": [0.951, 0.951, 0.951], "nearby_atoms_in_r²SCAN_in_Å_from_the_guest_with_x_along_a_and_y_in_the_plane_of_a_and_b": [["C", 0.0, 0.0, 0.0], ["N", -0.74, -0.74, 1.02], ["N", -0.74, 1.02, -0.74], ["N", 1.02, -0.74, -0.74], ["N", 1.18, 1.18, 1.18], ["B", -1.66, -1.66, 0.16], ["B", -1.66, 0.16, -1.66], ["B", 0.16, -1.66, -1.66], ["B", 0.19, 1.98, -1.62], ["B", 0.19, -1.62, 1.98], ["B", 1.98, -1.62, 0.19], ["B", 1.98, 0.19, -1.62], ["B", -1.62, 1.98, 0.19], ["B", -1.62, 0.19, 1.98], ["N", -2.55, -0.74, -0.74], ["N", -0.74, -2.55, -0.74], ["N", -0.74, -0.74, -2.55]]}, "notes": {"on all the methods": ["These values are for this defect alone, spread at random, with no clusters or precipitates. The higher concentrations may be far more than the crystal can dissolve.", "Scattering by the defect's spin, or by its hopping between equivalent distortions, is left out.", "Spin–orbit coupling is left out.", "In r²SCAN, the added resistivity at 1e20 per cm³ changes by 1.2% without the finest mesh of wavevectors, by relaxation times, and by 2.1% if the second neighbours' own force constants come from the strain alone.", "The pure crystal's own force constants and scattering rates were calculated once beforehand, in 86 core-hours, which the runs below leave out."]}, "run_times": ["r²SCAN relaxation in VASP, 2 runs (64 to 216 atoms): 295 to 739 s each on 32 vCPUs (AMD EPYC, Intel Xeon).", "r²SCAN relaxation in VASP (64 atoms): 48 s on 16 vCPUs (AMD EPYC).", "r²SCAN force constants in VASP (64 atoms): 1,454 s on 16 vCPUs (Intel Xeon).", "the change in the force constants, and the supercell's stability, 4 runs: 1 to 2 s each on 4 vCPUs (AMD EPYC, Intel Xeon).", "r²SCAN force constants in VASP, 4 runs (216 atoms): 1,235 to 1,489 s each on 32 vCPUs (AMD EPYC, Intel Xeon).", "the T-matrix, and the Boltzmann equation in phono3py, 3 runs: 341 to 418 s each on 16 vCPUs (AMD EPYC).", "the scattering's phase shifts, for any resonances, 3 runs: 105 to 116 s each on 16 vCPUs (AMD EPYC).", "HSE06 relaxation in VASP (64 atoms): 258 s on 16 vCPUs (AMD EPYC).", "HSE06 single point, with the orbitals' phases, in VASP (64 atoms): 126 s on 16 vCPUs (Intel Xeon).", "HSE06 force constants in VASP (64 atoms): 1,536 s on 16 vCPUs (Intel Xeon).", "PBEsol relaxation in VASP (64 atoms): 93 s on 16 vCPUs (AMD EPYC).", "PBEsol force constants in VASP (64 atoms): 415 s on 16 vCPUs (Intel Xeon)."]}